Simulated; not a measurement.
{"formula": "CuAlBr3Cl", "space_group": "P1", "property": "electric field gradients and quadrupole couplings", "method": {"name": "r²SCAN+rVV10", "program": "dft", "known_error": "In our tests on 74 crystals, 83 quadrupole couplings of various elements lay typically 10% from the measured ones, and within 25% four times in five, though small ones can be far off."}, "notes": ["The gradients are for atoms at rest. Vzz is the tensor's principal value of largest size. A coupling is the size of eQVzz/h, for the isotope's tabulated quadrupole moment Q (Stone, IAEA, INDC(NDS)-0833, 2021). A site's number counts its element's sites in the structure's order.", "The remaining notes are on the crystal's structure and ground state.", "r²SCAN binds monovalent Cu in halides too weakly against divalent Cu and the metal, by 0.3 to 0.5 eV for each Cu atom in our tests against measurement. So it makes the real CuCl, CuBr and CuI unstable, and halides with less Cu too stable.", "r²SCAN+rVV10 puts Cu's and Ag's filled d levels too high, so such a compound's gap is typically 1 to 2 eV too narrow, and can close."], "caution": "Some of these results are doubtful; see the notes after them.", "values": {"sites": {"Cu": {"Vzz_1e21_V_per_m2": -0.56, "asymmetry": 0.62, "Vzz_axis": "at 36° to its shortest bond (to Cl)", "isotope": "63Cu", "quadrupole_coupling_size_MHz": 2.96, "highest_NQR_line_MHz": 1.57}, "Al": {"Vzz_1e21_V_per_m2": -0.28, "asymmetry": 0.63, "isotope": "27Al", "quadrupole_coupling_size_MHz": 0.987, "highest_NQR_line_MHz": 0.277}, "Br1": {"Vzz_1e21_V_per_m2": 25.4, "asymmetry": 0.82, "isotope": "79Br", "quadrupole_coupling_size_MHz": 190, "highest_NQR_line_MHz": 105}, "Br2": {"Vzz_1e21_V_per_m2": 25.4, "asymmetry": 0.84, "isotope": "79Br", "quadrupole_coupling_size_MHz": 189, "highest_NQR_line_MHz": 105}, "Br3": {"Vzz_1e21_V_per_m2": 25.1, "asymmetry": 0.83, "isotope": "79Br", "quadrupole_coupling_size_MHz": 187, "highest_NQR_line_MHz": 104}, "Cl": {"Vzz_1e21_V_per_m2": 11.5, "asymmetry": 0.77, "isotope": "35Cl", "quadrupole_coupling_size_MHz": 22.8, "highest_NQR_line_MHz": 12.4}}}, "structure": {"cell": {"a": 5.53, "b": 5.552, "c": 6.504, "alpha": 115.27, "beta": 114.69, "gamma": 89.6}, "sites": [["Cu", "1a", 0, 0, 0], ["Al", "1a", 0.2425, 0.7565, 0.5098], ["Br", "1a", 0.3744, 0.3961, 0.2604], ["Br", "1a", 0.6011, 0.1299, 0.7543], ["Br", "1a", 0.8692, 0.8694, 0.2582], ["Cl", "1a", 0.1369, 0.647, 0.748]], "relaxed_in": "r²SCAN+rVV10", "starting_structure": "a calculated one from the Open Quantum Materials Database"}, "ground_state": {"method": "r²SCAN+rVV10", "program": "dft", "energy_above_hull_meV_per_atom": 14, "magnetic_order": "none"}, "notes_on_the_results": {"notes": ["By Löwdin's projections, Cu's d orbitals hold 9.91 electrons, and dxy + dx²−y² − (dxz + dyz)/2 − dz² is −0.01, with z along the axis of Vzz. These counts move charge from anions to cations, so they compare only between sites with like neighbours, and to about 0.03 electron. A positive imbalance makes Vzz more positive, but uneven p orbitals, which aren't counted, often outweigh it.", "Where the asymmetry is near 1, Vzz's sign and axis say little."]}, "run_times": {"this_property": ["r²SCAN+rVV10 single point with electric field gradients (6 atoms, 294 k-points): 8 s on 16 vCPUs (AMD EPYC).", "r²SCAN+rVV10 single point (6 atoms, 294 k-points): 8 s on 16 vCPUs (AMD EPYC).", "Together these used 4.3 vCPU-minutes."]}}